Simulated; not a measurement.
{"formula": "K3MnS3", "space_group": "P2_1/c", "property": "magnetic ordering temperature, exchange couplings and magnons", "method": {"name": "r²SCAN linear response, with a classical Monte Carlo", "program": "The DFT code and UppASD 6.0.2"}, "notes": ["The spins are turned slightly, with all the electrons free to relax, and the energy is mapped on E = −Σ J e·e over pairs of unit vectors, so a positive J favours parallel spins.", "The magnons are from linear spin-wave theory without anisotropy.", "The Curie–Weiss temperature is much rougher than an ordering temperature, and can have the wrong sign where couplings compete.", "A coupling's neighbours are the number of such pairs that an atom of its first site has, on average.", "With the same couplings, quantum spins S would have mean-field and Curie–Weiss temperatures (S + 1)/S times as large as these classical ones.", "The remaining notes are on the crystal's structure and ground state.", "Without a U, the gap in r²SCAN+rVV10 of a compound with moments on an open d shell can be several times too narrow.", "r²SCAN+rVV10 can choose the wrong magnetic order, or give one to a crystal that really has none."], "caution": "Some of these results are doubtful; see the notes after them.", "structure": {"cell": {"a": 7.508, "b": 12.634, "c": 10.101, "beta": 127.88}, "sites": [["K", "4e", 0.1002, 0.1345, 0.4739], ["K", "4e", 0.1319, 0.0801, 0.8864], ["K", "4e", 0.3808, 0.6851, 0.5713], ["Mn", "4e", 0.4383, 0.0563, 0.3458], ["S", "4e", 0.1507, 0.1727, 0.1886], ["S", "4e", 0.3869, 0.5444, 0.2712], ["S", "4e", 0.3905, 0.6171, 0.8846]], "relaxed_in": "r²SCAN+rVV10", "starting_structure": "a guess, made by putting other elements into another crystal's structure, and relaxing or resizing it with learned potentials"}, "values": {"neel_temperature_K": 26, "mean_field_temperature_K": 463, "curie_weiss_temperature_K": -443, "model_keeps_the_order": true, "magnon_bandwidth_meV": 22, "fastest_magnon_speed_km_per_s": 14, "slowest_magnon_speed_km_per_s": 5.0, "mean_spins_with_what_they_induce_μB": {"Mn": 3.85}, "chief_couplings": [{"pair": "Mn–Mn", "distance_Å": 3.01, "neighbours": 1, "spins": "opposed", "J_meV": -114.9}, {"pair": "Mn–Mn", "distance_Å": 7.51, "neighbours": 2, "spins": "parallel", "J_meV": 0.5}, {"pair": "Mn–Mn", "distance_Å": 7.72, "neighbours": 1, "spins": "opposed", "J_meV": -2.1}, {"pair": "Mn–Mn", "distance_Å": 8.45, "neighbours": 2, "spins": "parallel", "J_meV": 0.5}]}, "ground_state": {"method": "r²SCAN+rVV10", "program": "dft", "energy_above_hull_meV_per_atom": 30, "magnetic_order": "antiferromagnetic"}, "notes_on_the_results": {"notes": ["In this calculation it is an insulator, with a gap of 0.52 eV. That is judged on a k-mesh, between whose points so narrow a gap may close.", "All of one atom's couplings add up to: Mn +120 meV. In such a sum each counts as positive where it favours this order. The model fades them out between 7 and 14 Å, and each sum is of the faded ones, though the chief couplings are given whole. In the model, parallel spins lie 117 meV per spin above this order, with the structure held.", "In the model this order is stable against every small turn, so no spiral, canting or other order lies lower.", "The response is on a k-mesh of 40 points, with a smearing of 0.05 eV.", "For Cr, Mn, Fe and Ni, r²SCAN's couplings are usually too strong (judging by Alaei et al., arXiv:2504.15764). Classical spins order too low, which partly hides that in the temperature.", "The remaining notes are on the crystal's structure and ground state.", "Against the structure on which the magnetic orders were first compared, the lowest one's relaxation strains the crystal by up to 2.6% and shifts atoms by up to 0.12 Å."]}, "run_times": {"this_property": ["r²SCAN single point (28 atoms, 24 k-points, spin-polarised, light settings): 15 s on 16 vCPUs (Intel Xeon).", "r²SCAN single point with exchange couplings (28 atoms, 40 k-points, spin-polarised): 16 min on 16 vCPUs (Intel Xeon).", "UppASD, classical Heisenberg Monte Carlo temperature scan with the model's ground state and spin waves (4 spins and 108 couplings per cell, supercells of some thousands of spins): 2.7 min on 2 vCPUs (AMD EPYC).", "Together these used 4.5 vCPU-hours."]}}